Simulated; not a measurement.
{"formula": "Li2MgHgF8", "space_group": "Cmmm", "property": "electric field gradients and quadrupole couplings", "method": {"name": "r²SCAN", "program": "dft", "known_error": "These runs use the DFT code's usual PAW data, as the ground state did."}, "notes": ["The gradients are for atoms at rest. Vzz is the tensor's principal value of largest size. A coupling is the size of eQVzz/h, for the isotope's tabulated quadrupole moment Q (Stone, IAEA, INDC(NDS)-0833, 2021). A site's number counts its element's sites in the structure's order.", "Spin–orbit coupling is left out, which can move the gradients at and beside Hg. In our tests it moved some heavy elements' by next to nothing, and Bi's in Bi₂Se₃ by over half.", "We haven't compared a gradient at Hg with measurement, so the known error doesn't cover it.", "The gradients are those of the magnetic state, whose order, uneven filling of the orbitals or slight distortion can give a site a gradient or an asymmetry that the structure's symmetry forbids. Where it makes a site's atoms differ, the largest is given. An NQR line leaves out the hyperfine field of that order, which would split it.", "The remaining notes are on the crystal's structure and ground state.", "r²SCAN can choose the wrong magnetic order, or give one to a crystal that really has none."], "caution": "Some of these results are doubtful; see the notes after them.", "values": {"sites": {"Li": {"Vzz_1e21_V_per_m2": 0.078, "asymmetry": 0.29, "isotope": "7Li", "quadrupole_coupling_size_MHz": 0.075, "highest_NQR_line_MHz": 0.038}, "Mg": {"Vzz_1e21_V_per_m2": -2.64, "asymmetry": 0.42, "isotope": "25Mg", "quadrupole_coupling_size_MHz": 12.7, "highest_NQR_line_MHz": 3.69}, "Hg": {"Vzz_1e21_V_per_m2": 12.2, "asymmetry": 0.98, "isotope": "201Hg", "quadrupole_coupling_size_MHz": 114, "highest_NQR_line_MHz": 65.5}, "F1": {"Vzz_1e21_V_per_m2": 1.73, "asymmetry": 0.01}, "F2": {"Vzz_1e21_V_per_m2": 21.8, "asymmetry": 0.12}, "F3": {"Vzz_1e21_V_per_m2": 18.9, "asymmetry": 0.33}}}, "structure": {"cell": {"a": 6.482, "b": 6.695, "c": 6.379}, "sites": [["Li", "4k", 0, 0, 0.2175], ["Mg", "2b", 0.5, 0, 0], ["Hg", "2c", 0.5, 0, 0.5], ["F", "4g", 0.2035, 0, 0], ["F", "4h", 0.1829, 0, 0.5], ["F", "8n", 0, 0.303, 0.2419]], "relaxed_in": "r²SCAN", "starting_structure": "a calculated one from the Alexandria database"}, "ground_state": {"method": "r²SCAN", "program": "dft", "energy_above_hull_meV_per_atom": 71, "magnetic_order": "antiferromagnetic"}, "notes_on_the_results": {"notes": ["Where the asymmetry is near 1, Vzz's sign and axis say little.", "The remaining notes are on the crystal's structure and ground state.", "In r²SCAN, a gap as narrow as this crystal's is often half the real one, or less."]}, "run_times": {"this_property": ["r²SCAN single point with electric field gradients (24 atoms, 140 k-points, spin-polarised): 63 s on 4 vCPUs (Intel Xeon)."]}}